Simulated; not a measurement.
{"formula": "In2GeTe4", "space_group": "I-4", "property": "relaxed structure and formation energy", "method": {"name": "r²SCAN+rVV10", "program": "dft", "known_error": "On compounds with a large volume per atom in our tests, it missed measured formation enthalpies by 0.06 eV per atom and volumes by 1.7% on average. Its competing phases and elements may have used any of our builds. Put on one zero, their energies agreed within 0.13 meV per atom in nine of ten, but about one magnetic run in fifty ended in another state."}, "notes": ["A learned potential took the relaxation's first steps, and DFT finished it. No distortion of lower symmetry was looked for, except any that an order of spins or orbitals brings, so the crystal may be unstable against one.", "The values with spin–orbit coupling rest on a further run, with no atom moved. All the others leave it out.", "The hull is built from a list of measured and predicted phases of these elements, in the same method. Most of those were relaxed by a learned potential and then loosely by DFT, which in a few left the potential's cell as it was.", "A label such as In1 counts that element's sites, in the structure's order.", "The formation energy is relative to fcc In, diamond Ge and trigonal Te.", "Our list of phases has no other structure of this formula, so none was compared.", "Without spin–orbit coupling, a narrow gap in r²SCAN+rVV10 of a compound of Sb, Te, Hg or Tl can be too wide as well as too narrow."], "caution": "Some of these results are doubtful; see the notes after them.", "values": {"formation_energy_eV_per_atom": -0.216, "energy_above_hull_meV_per_atom": 111, "cohesive_energy_eV_per_atom": 2.98, "band_gap_eV": 0.75, "gap_is_direct": false, "least_direct_gap_eV": 1.34, "density_g_per_cm3": 5.33, "volume_Å3_per_atom": 36.14, "magnetic_order": "none", "formation_energy_with_spin_orbit_eV_per_atom": -0.212, "band_gap_with_spin_orbit_eV": 0.71, "least_direct_gap_with_spin_orbit_eV": 1.2, "dimensions_of_bonding": 3, "is_polar": false, "nearest_neighbours_Å": {"In–Te": 2.81, "Ge–Te": 2.91}, "neighbours": {"In1": "4 Te at 2.81 Å [InTe₄ tetrahedron, angles 104 to 113°]", "In2": "4 Te at 2.82 Å [InTe₄ tetrahedron, angles 104 to 122°]", "Ge": "4 Te at 2.91 Å [GeTe₄ tetrahedron]", "Te": "2 In at 2.81 and 2.82 Å and 1 Ge at 2.91 Å"}, "lowest_mixture_of_other_formulas": [{"formula": "In2Te3", "space_group": "Cc", "share_of_atoms": 0.476, "formation_energy_eV_per_atom": -0.42, "structure_is_from": "our own calculations"}, {"formula": "InGeTe3", "space_group": "P-31m", "share_of_atoms": 0.476, "formation_energy_eV_per_atom": -0.266, "structure_is_by_analogy": true}, {"formula": "Ge", "share_of_atoms": 0.048}], "energy_above_that_mixture_meV_per_atom": 111}, "structure": {"cell": {"a": 6.387, "c": 12.404}, "sites": [["In", "2a", 0, 0, 0], ["In", "2c", 0, 0.5, 0.25], ["Ge", "2b", 0, 0, 0.5], ["Te", "8g", 0.2203, 0.7337, 0.8598]], "relaxed_in": "r²SCAN+rVV10", "before_relaxation": {"source": "a calculated one from the Open Quantum Materials Database", "space_group": "I-4", "cell": {"a": 6.464, "c": 12.675}, "sites": [["In", "2a", 0, 0, 0], ["In", "2c", 0, 0.5, 0.25], ["Ge", "2b", 0, 0, 0.5], ["Te", "8g", 0.2215, 0.7343, 0.8607]]}}, "notes_on_the_results": {"notes": ["In a separate calculation of its elastic constants at 0 K, a strain lowered the structure's energy, so it came out mechanically unstable. These values are for it undistorted.", "Through its 4 Te, each In shares corners with 4 In (In–Te–In 105°) and 4 Ge. Through its 4 Te, Ge shares corners with 8 In.", "No moments survive from a start with parallel spins.", "The band gap is indirect, from a point near k = (0.05, 0.37, 0) to a point near k = (0, 0, 0.71). The least direct gap lies at a point near k = (0.42, 0.47, 0.5). Here k is in the reciprocal axes of the conventional cell."]}, "run_times": {"relaxation_and_ground_state": ["The learned potential PET-MAD, first guess at the structure, which DFT may not use (7 atoms): 12 s on 4 vCPUs (AMD EPYC).", "r²SCAN+rVV10 single point, 2 runs (7 atoms): 10 s (32 k-points, spin-polarised) and 10 s (4×4×4 k-mesh) on 4 vCPUs (AMD EPYC).", "r²SCAN+rVV10 relaxation (7 atoms, 75 k-points, 6 steps): 24 s on 4 vCPUs (AMD EPYC).", "r²SCAN+rVV10 relaxation (7 atoms, 144 k-points, 5 steps): 10 s on 16 vCPUs (AMD EPYC).", "r²SCAN+rVV10 single point with band energies, 2 runs (7 atoms, 5×5×5 k-mesh): 7 s (bands at 77 k-points) and 14 s (bands at 81 k-points) on 16 vCPUs.", "r²SCAN+rVV10 single point with band energies, 2 runs (7 atoms, 5×5×5 k-mesh): 14 s (bands at 15 k-points) and 21 s (bands at 60 k-points) on 4 vCPUs (AMD EPYC).", "r²SCAN+rVV10+SOC single point with band energies (7 atoms, 4×4×4 k-mesh, bands at 10 k-points): 9 s on 16 vCPUs (AMD EPYC).", "Together these used 17 vCPU-minutes."]}}